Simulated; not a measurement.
{"formula": "C12H18Fe3N4O18", "space_group": "P-1", "property": "Bader charges", "method": {"name": "r²SCAN+U+rVV10 (U = 2.5 eV on Fe), with Bader's analysis of the density", "program": "our DFT code", "known_error": "In our tests on over 100 crystals, our DFT code's and VASP's mean charges of an element differed by 0.01 e in the median, and by about 0.3 e at most, in perchlorates, where our DFT code's match a calculation with all the electrons."}, "notes": ["Sites are numbered by element in the order of the structure's list, and are given only where an element's atoms differ by 0.05 e or more.", "A Bader charge is not an oxidation state: in a salt it's usually smaller, and in an alloy it also counts how the atoms share the space.", "Our own script averages the atoms' charges, and gives any maximum of the density on a bond between two like atoms of a non-metal or metalloid to those atoms.", "The remaining notes are on the crystal's structure and ground state.", "In our tests on oxides, the gap in r²SCAN with a U missed measured ones by 0.5 eV on average, and was about as often too wide as too narrow.", "r²SCAN+U+rVV10 can choose the wrong magnetic order, or give one to a crystal that really has none."], "caution": "The crystal's structure or ground state is in some doubt; see the notes after the results.", "structure": {"cell": {"a": 7.266, "b": 8.846, "c": 9.176, "alpha": 109.98, "beta": 109.73, "gamma": 97.98}, "sites": [["N", "2i", 0.1012, 0.1803, 0.2606], ["N", "2i", 0.1079, 0.2705, 0.5383], ["H", "2i", 0.2534, 0.6933, 0.2465], ["H", "2i", 0.3001, 0.8363, 0.4218], ["H", "2i", 0.2968, 0.8629, 0.9569], ["H", "2i", 0.3238, 0.5952, 0.4803], ["H", "2i", 0.3745, 0.9787, 0.1552], ["H", "2i", 0.3742, 0.8261, 0.681], ["H", "2i", 0.3297, -0.0147, 0.6646], ["H", "2i", 0.4776, 0.2646, 0.9767], ["H", "2i", 0.4727, 0.6406, 0.126], ["Fe", "1a", 0, 0, 0], ["Fe", "2i", 0.103, 0.2453, 0.7669], ["C", "2i", 0.0499, 0.1481, 0.3788], ["C", "2i", 0.196, 0.3374, 0.2973], ["C", "2i", 0.2009, 0.427, 0.5715], ["C", "2i", 0.2278, 0.3685, 0.1546], ["C", "2i", 0.2403, 0.556, 0.7453], ["C", "2i", 0.2501, 0.4686, 0.4541], ["O", "2i", 0.0621, 0.9951, 0.6619], ["O", "2i", 0.1336, 0.2477, 0.0078], ["O", "2i", 0.1819, 0.5036, 0.8383], ["O", "2i", 0.2155, 0.7931, 0.2989], ["O", "2i", 0.2828, 0.9603, 0.0399], ["O", "2i", 0.3269, 0.7074, 0.788], ["O", "2i", 0.3385, 0.508, 0.1898], ["O", "2i", 0.4147, 0.9117, 0.6432], ["O", "2i", 0.429, 0.265, 0.8646]], "relaxed_in": "r²SCAN+U+rVV10 (U = 2.5 eV on Fe)", "starting_structure": "a measured one from the Crystallography Open Database"}, "values": {"mean_charges_e": {"N": -1.31, "H": 0.57, "Fe": 1.55, "C": 1.09, "O": -1.27}, "charges_of_unlike_sites_e": {"H1": 0.63, "H2": 0.63, "H3": 0.64, "H4": 0.11, "H5": 0.65, "H6": 0.63, "H7": 0.62, "H8": 0.61, "H9": 0.65, "Fe1": 1.52, "Fe2": 1.57, "C1": 1.88, "C2": 0.56, "C3": 0.55, "C4": 1.76, "C5": 1.75, "C6": 0.02, "O1": -1.3, "O2": -1.28, "O3": -1.26, "O4": -1.26, "O5": -1.28, "O6": -1.27, "O7": -1.27, "O8": -1.23, "O9": -1.24}, "mean_basin_volumes_Å3": {"N": 13.3, "H": 2.2, "Fe": 9.8, "C": 6.7, "O": 16.1}}, "ground_state": {"method": "r²SCAN+U+rVV10", "program": "our DFT code", "energy_above_hull_meV_per_atom": 109, "magnetic_order": "ferrimagnetic", "kind_of_order_is_decided_in_this_method": false}, "notes_on_the_results": {"notes": ["The remaining notes are on the crystal's structure and ground state.", "Its volume ends 5% smaller than in the measured structure from which it began. The calculation leaves out thermal and zero-point expansion.", "The magnetic order is undecided, since the lowest states are too close to rank with confidence."]}, "run_times": {"this_property": ["Our DFT code, r²SCAN+U+rVV10 single point with Bader charges (55 atoms, 80 k-points, spin-polarised): 3.0 min on 16 vCPUs (AMD EPYC)."]}}